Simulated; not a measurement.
{"formula": "BaWTeO5F2", "space_group": "P2_1/c", "property": "point defect", "of": {"defect": "Te vacancy"}, "method": {"name": "r²SCAN supercell at one k-point, searched from several starting structures in PBEsol, corrected for its size, and set against HSE06's band edges", "program": "VASP 6.6.1, with our DFT code for the band edges and the permittivity, and pydefect 0.10.1 for the correction", "known_error": "This sort of defect wasn't checked systematically, but donors' levels deeper than 0.1 eV were 0.4 eV from measured ones on average, and anion vacancies' 0.6 eV, and localised holes were up to 0.8 eV too deep; formation energies were 0.5 eV off for Schottky and Frenkel pairs, nearly all in halides, and a like calculation of neutral oxygen vacancies was 0.8 eV off."}, "notes": ["Charges from +2 to −4 were calculated, in a supercell of 80 atoms whose images lie 11.0 Å apart. There, at one mean-value k-point, away from Γ, VASP relaxed 47 defect structures with PBEsol, and then, with r²SCAN, the best at each charge that the defect held. A relaxation stops, often at its first step in the second functional, once it is predicted to gain under 4 meV more in the first or 8 meV in the second, and that gain is counted. One that runs out of steps may have up to 50 meV left. The size correction (after Kumagai and Oba) uses a static permittivity of 8 to 27 by axis.", "The remaining notes are on the crystal's structure and ground state.", "In a wide-gap oxide of Ti, V, Nb, Ta, Mo or W, the gap in r²SCAN is typically 0 to 15% below the measured edge of absorption, by our tests."], "caution": "Some of these results are doubtful; see the notes after them.", "structure": {"cell": {"a": 5.488, "b": 9.968, "c": 12.33, "beta": 115.14}, "sites": [["Ba", "4e", 0.0793, 0.044, 0.3378], ["W", "4e", 0.3875, 0.2349, 0.641], ["Te", "4e", 0.4287, 0.6114, 0.5714], ["O", "4e", 0.2657, 0.736, 0.7684], ["O", "4e", 0.2885, 0.0984, 0.15], ["O", "4e", 0.2925, 0.1617, 0.7588], ["O", "4e", 0.2897, 0.5147, 0.408], ["O", "4e", 0.4083, 0.2495, 0.9852], ["F", "4e", 0.0002, 0.6715, 0.9718], ["F", "4e", 0.4163, 0.0309, 0.5999]], "relaxed_in": "r²SCAN", "starting_structure": "a measured one from the Crystallography Open Database"}, "values": {"host_band_gap_eV": 4.53, "stable_charges": [2, 0, -2, -3, -4], "further_charges_may_be_stable": true, "transition_levels": [{"charges": "+2/0", "above_valence_band_eV": 1.1, "below_conduction_band_eV": 3.43}, {"charges": "0/-2", "above_valence_band_eV": 1.59, "below_conduction_band_eV": 2.94}, {"charges": "-2/-3", "above_valence_band_eV": 2.74, "below_conduction_band_eV": 1.8}, {"charges": "-3/-4", "above_valence_band_eV": 2.85, "below_conduction_band_eV": 1.68, "kind": "hole localised at the defect"}], "formation_energy_with_fermi_level_at_valence_band_top_eV": {"+2": 3.08, "+1": 4.38, "0": 5.28, "-2": 8.46, "-3": 11.2, "-4": 14.05}, "formation_energy_with_fermi_level_in_mid_gap_eV": 3.93, "growth_for_these_energies": {"favours_the_defect": "most", "chemical_potentials_from_elements_at_0_K_eV": {"Te": -1.1}, "in_equilibrium_with": ["O₂ gas at 1000 K and 1 bar", "solid WO₃ from the Materials Project", "solid Ba₂WO₃F₄ from the Materials Project"]}, "opposite_growth": {"chemical_potentials_from_elements_at_0_K_eV": {"Te": 0.0}, "in_equilibrium_with": ["elemental Te"], "adds_to_formation_energy_eV": 1.1}, "unpaired_electrons": {"+2": 0, "0": 2, "-2": 0, "-3": 1, "-4": 0}, "capture_of_a_carrier": {"charge_before": -3, "captures": "electron", "zero_phonon_line_eV": 1.68, "relaxation_energy_eV": 1.06, "mean_phonon_energy_meV": 52, "huang_rhys_factor": 20.3, "classical_barrier_to_nonradiative_capture_eV": 0.09, "emission_peak_if_radiative_eV": null, "emission_width_at_300_K_eV": null}}, "ground_state": {"method": "r²SCAN", "program": "our DFT code", "energy_above_hull_meV_per_atom": 0, "magnetic_order": "none"}, "notes_on_the_results": {"notes": ["Aligned by the mean electrostatic potential, HSE06's valence-band top lies 0.53 eV below r²SCAN's, and its conduction-band bottom 0.42 eV above r²SCAN's, whose gap is 3.58 eV with the supercell's settings. These values leave out spin–orbit coupling, which narrows the ground state's gap by 0.05 eV. Unless it is said below, a deep level stays put while those edges move, so its depth changes by that edge's shift.", "The level (+2/0) takes more than one electron at once (negative U), and there the charge +1 lies 0.20 eV higher. The level (0/−2) is where those two charges cross, but the charge −1 may be stable between them, since its hole might trap itself in so polar a crystal, and no distortion that would trap it was calculated. The charge of 0 may not be stable at all, since the state at a charge of −1 may lie lower. At the level (−3/−4) the hole is localised on a single O (one with 1 Ba and 1 Te neighbours). Its energy is taken from the orbital that it empties, in the distorted cell with that orbital filled, since r²SCAN would spread it out, and moves with the valence-band top from r²SCAN to HSE06.", "At a charge of −4, its 4 nearest O (at first 1.92 to 2.07 Å away) move by 0.1 to 0.3 Å outwards. At a charge of −2, its 4 nearest O (at first 1.92 to 2.07 Å away) move by 0.1 to 0.6 Å outwards. At a charge of 0, with two unpaired electrons and 98% of the atoms' spin on two O, one O atom nearby moves 1.8 Å, into the empty site, and then has 1 O at 1.21 Å, while 2 other O atoms move 0.9 to 1.5 Å. At a charge of +2, one O atom nearby moves 1.9 Å, into the empty site, and then has 1 O at 1.35 Å, while 2 other O atoms move 1.6 to 1.7 Å, and 4 atoms have between them formed 2 O–O bonds of 1.33 to 1.35 Å. At a charge of −3 the defect has the localised hole. 79% of its orbital is on one O, with 8% on another O nearby. The first O's bond to Te, of 1.83 Å, lengthens by 0.09 Å, and its bond to Ba, of 2.63 Å, lengthens by 0.26 Å. The O moves 0.19 Å relative to those neighbours.", "At a charge of −3 the defect can capture an electron from the conduction-band bottom, which frees 1.68 eV. The atoms then move, by 4.7 amu^½ Å in mass-weighted distance, and give 1.06 eV to phonons, so the emission peaks at 0.62 eV. Of that relaxation, 0.23 eV is the correction for the cell's size, mostly for the ions' polarisation beyond it. The motion and its forces are only those within the cell. By the forces that set off that motion, the phonons' mean energy is 52 meV, and so the Huang–Rhys factor is 20. That makes the band 0.56 eV wide at half its height in the cold, and 0.63 eV at 300 K. The two states' parabolas cross 0.09 eV up, which is the classical barrier to capture without light. Any error in HSE06's gap passes into these energies. Stiff modes rule the phonons' mean energy, so the Huang–Rhys factor is a lower bound. By these energies so much of what the capture frees goes to phonons that it would hardly give light, so its peak and width are only for information. The electron is taken from its band's edge, though by this method it first traps itself in this crystal, by 0.92 eV, which would lower the zero-phonon line by as much. In our tests in GaN, this method's emission peaks were 0.15 to 0.9 eV too low.", "At a charge of +1 and −2 at least one starting structure didn't settle, or rearranged the whole cell, and is left out. At a charge of −2 or above, the vacancy's holes can bond the anions around it in many ways. So further starting structures brought those anions together, or moved one towards the empty site. The most promising new structures, if any, were also relaxed in r²SCAN, and count where it finds them clearly lower. A still lower one isn't ruled out.", "These further numbers aren't settled. A state at a charge of −1 isn't counted, since this method can't put a further, loosely held hole on the same footing as the trapped first one. If it is counted, then by r²SCAN's own states, at +2, +1, 0, −1, −2, −3 and −4, without the trapped one, the metastable (−1/−2) lies 1.24 eV above the valence-band top.", "By this method a hole also traps itself in the perfect crystal, by 0.85 eV, so no more than the rest of its depth binds it to the defect.", "F₂ and O₂ are taken as no richer than at 1000 K and 1 bar, and all else is at 0 K. With the Fermi level less than 1.02 eV below the conduction-band bottom its energy is below zero, so it would form until it had pushed the Fermi level back.", "The size correction reaches 3.0 eV, so the energy at a charge of −4 is less sure. The charge −3 is stable by only 0.06 eV, which is within this method's error, so it may not be stable at all. Each charge's spin was chosen at a k-point that splits degenerate levels, and in PBEsol unless another came close there, so a higher one may be the true one. Only the nearest neighbours are listed, so longer bonds may be left out. In such a compound of W, HSE06's gap may be too wide as well as too narrow, and the levels' depths err with it. The edges' error also passes into the formation energies of charged states, and of those with a shallow or localised carrier."]}, "run_times": {"this_property": ["Our DFT code, r²SCAN single point (40 atoms, 16 k-points): 24 s on 4 vCPUs (AMD EPYC).", "Our DFT code, HSE06 single point with band energies (40 atoms, 8 k-points, bands at 1 k-point): 5.1 min on 16 vCPUs (AMD EPYC).", "Our DFT code, r²SCAN single point with band energies (40 atoms, 45 k-points, bands at 4 k-points): 18 s on 16 vCPUs (AMD EPYC).", "Our DFT code, r²SCAN DFPT Γ-point phonons, permittivity and Born charges with their ground state (40 atoms, 16 k-points, further k-points of its own for the field's response): 2.2 min on 16 vCPUs (AMD EPYC).", "pydefect, finite-size charge corrections, 49 runs: 2 to 6 s each on 4 vCPUs (AMD EPYC), summing to 2.4 min.", "Its runs, timed or not, include those on the perfect crystal, and any on an element, but not those behind its hull of competing phases."]}}